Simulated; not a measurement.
{"formula": "PdO2", "space_group": "R-3m", "property": "Bader charges", "method": {"name": "r²SCAN+rVV10, with Bader's analysis of the density", "program": "our DFT code", "known_error": "In our tests on over 100 crystals, our DFT code's and VASP's mean charges of an element differed by 0.01 e in the median, and by about 0.3 e at most, in perchlorates, where our DFT code's match a calculation with all the electrons."}, "notes": ["A Bader charge is not an oxidation state: in a salt it's usually smaller, and in an alloy it also counts how the atoms share the space.", "Our own script averages the atoms' charges, and gives any maximum of the density on a bond between two like atoms of a non-metal or metalloid to those atoms.", "The remaining notes are on the crystal's structure and ground state.", "In our tests on compounds of Rh, Ir, Pd, Pt or Au with oxygen or a halogen, the gap in r²SCAN+rVV10 was typically 30 to 50% narrower than HSE06's, which may itself be too wide."], "caution": "The crystal's structure or ground state is in some doubt; see the notes after the results.", "structure": {"cell": {"a": 3.048, "c": 12.755}, "sites": [["Pd", "3a", 0, 0, 0], ["O", "6c", 0, 0, 0.2573]], "relaxed_in": "r²SCAN+rVV10", "starting_structure": "a calculated one from the Open Quantum Materials Database"}, "values": {"mean_charges_e": {"Pd": 1.49, "O": -0.75}, "mean_basin_volumes_Å3": {"Pd": 11.2, "O": 11.5}}, "ground_state": {"method": "r²SCAN+rVV10", "program": "our DFT code", "energy_above_hull_meV_per_atom": 34, "magnetic_order": "none"}, "notes_on_the_results": {"notes": ["The remaining notes are on the crystal's structure and ground state.", "The crystal's relaxation began in space group C2/m with 3 atoms in the primitive cell, and ended within 0.03 Å of the higher symmetry of space group R-3m.", "The crystal lies 34 meV per atom above another structure of this formula, one built by analogy with a form of PtO₂, in space group Pnnm."]}, "run_times": {"this_property": ["Our DFT code, r²SCAN+rVV10 single point with Bader charges (3 atoms, 1,152 k-points): 6 s on 4 vCPUs (AMD EPYC)."]}}